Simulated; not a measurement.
{"formula": "Cu2InGaTe2Se2", "space_group": "C2", "property": "band gap under pressure", "method": {"name": "r²SCAN+rVV10, from cells of slightly less and more volume with the shape and atoms relaxed, at 0 K", "program": "dft", "known_error": "In our tests of r²SCAN on nine mostly stiff crystals without moments, the gap's dE/d ln V was on average 1.0 eV from the measured one and its dE/dP 7 meV per GPa, though a soft crystal's error per GPa can be many times that."}, "notes": ["The slopes leave out spin–orbit coupling, which can change them.", "The remaining notes are on the crystal's structure and ground state.", "r²SCAN+rVV10 puts Cu's and Ag's filled d levels too high, so such a compound's gap is typically 0.6 to 1.1 eV too narrow, and can close.", "With spin–orbit coupling a gap in r²SCAN+rVV10 is usually too narrow, so it needn't be nearer the real one than the gap without."], "structure": {"cell": {"a": 8.336, "b": 11.744, "c": 5.893, "beta": 134.89}, "sites": [["Cu", "2a", 0, 0, 0], ["Cu", "2b", 0, 0.2748, 0.5], ["In", "2a", 0, 0.5055, 0], ["Ga", "2b", 0, 0.769, 0.5], ["Te", "4c", 0.2236, 0.1433, 0.9858], ["Se", "4c", 0.2354, 0.8826, 0.4725]], "relaxed_in": "r²SCAN+rVV10", "starting_structure": "a calculated one from the Materials Project"}, "values": {"gap_slope_with_pressure_meV_per_GPa": 45.0, "gap_slope_with_log_volume_eV": -2.72, "least_direct_gap_slope_with_log_volume_eV": -2.72, "hydrostatic_bulk_modulus_GPa": 60.5}, "ground_state": {"method": "r²SCAN+rVV10", "program": "dft", "energy_above_hull_meV_per_atom": 34, "band_gap_eV": 0.35, "band_gap_with_spin_orbit_eV": 0.24, "magnetic_order": "none"}, "notes_on_the_results": {"notes": ["With 1% less and more volume (steps of 0.01 in ln V), and the shape and atoms relaxed, the pressure changes by +0.62 and −0.59 GPa, which is a bulk modulus of 60.5 GPa. Each 1% of volume changes a by 0.34%, b by 0.33% and c by 0.35%, and the angles too.", "The r²SCAN+rVV10 gap changes by +27 meV when squeezed and by −27 meV when stretched, so dE/d ln V is −2.72 eV and dE/dP is 45.0 meV per GPa.", "The gap stays direct, so the least direct gap has nearly the same slope."]}, "run_times": {"this_property": ["r²SCAN+rVV10 relaxation in a fixed cell, 7 runs (8 atoms, 200 k-points): from 15 s (1 step) to 31 s (4 steps) on 16 vCPUs (AMD EPYC), summing to 2.9 min.", "r²SCAN+rVV10 single point with band energies, 3 runs (8 atoms, 128 k-points, bands at 51 k-points): 10 to 13 s each on 16 vCPUs (AMD EPYC), summing to 33 s.", "Together these used 55 vCPU-minutes."]}}